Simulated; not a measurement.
{"formula": "BaZnF4", "space_group": "Pnma", "property": "band gap under pressure", "method": {"name": "r²SCAN, from cells of slightly less and more volume with the shape and atoms relaxed, at 0 K", "program": "dft", "known_error": "In our tests of r²SCAN on nine mostly stiff crystals without moments, the gap's dE/d ln V was on average 1.0 eV from the measured one and its dE/dP 7 meV per GPa, though a soft crystal's error per GPa can be many times that."}, "notes": ["The remaining notes are on the crystal's structure and ground state.", "The gap of a halide in r²SCAN is typically 25 to 35% too narrow, by our tests."], "caution": "The crystal's structure or ground state is in some doubt; see the notes after the results.", "structure": {"cell": {"a": 5.763, "b": 4.24, "c": 14.493}, "sites": [["Ba", "4c", 0.2494, 0.25, 0.1029], ["Zn", "4c", 0.2823, 0.25, 0.8393], ["F", "4c", 0.0167, 0.25, 0.9267], ["F", "4c", 0.1054, 0.25, 0.7245], ["F", "4c", 0.2132, 0.25, 0.3306], ["F", "4c", 0.4928, 0.25, 0.9455]], "relaxed_in": "r²SCAN", "starting_structure": "a calculated one from the Materials Project"}, "values": {"gap_slope_with_pressure_meV_per_GPa": 25.7, "gap_slope_with_log_volume_eV": -1.41, "least_direct_gap_slope_with_log_volume_eV": -1.11, "hydrostatic_bulk_modulus_GPa": 54.8}, "ground_state": {"method": "r²SCAN", "program": "dft", "energy_above_hull_meV_per_atom": 8, "band_gap_eV": 5.34, "magnetic_order": "none"}, "notes_on_the_results": {"notes": ["With 2% less and more volume (steps of 0.02 in ln V), and the shape and atoms relaxed, the pressure changes by +1.13 and −1.06 GPa, which is a bulk modulus of 54.8 GPa. Each 1% of volume changes a by 0.37%, b by 0.06% and c by 0.57%.", "The r²SCAN gap changes by +28 meV when squeezed and by −28 meV when stretched, so dE/d ln V is −1.41 eV and dE/dP is 25.7 meV per GPa.", "The least direct gap changes by +21 meV when squeezed and by −23 meV when stretched, so its dE/d ln V is −1.11 eV and its dE/dP is 20.2 meV per GPa.", "The remaining notes are on the crystal's structure and ground state.", "The crystal's relaxation began in space group Pmn2_1 with 24 atoms in the primitive cell, and ended within 0.03 Å of the higher symmetry of space group Pnma.", "Another structure of this formula, a measured one (COD 2104455) in space group Cmc2_1, lies 6 meV per atom below the crystal."]}, "run_times": {"this_property": ["r²SCAN relaxation in a fixed cell, 8 runs (24 atoms, 112 k-points): from 7 s (1 step) to 50 s (5 steps) on 16 vCPUs, summing to 4.7 min.", "r²SCAN single point with band energies, 3 runs (24 atoms, 24 k-points, bands at 38 k-points): 12 to 19 s each on 16 vCPUs (Intel Xeon), summing to 46 s.", "Together these used 87 vCPU-minutes."]}}